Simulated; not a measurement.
{"formula": "SrMgMn(PO4)2", "space_group": "P-1", "property": "electric field gradients and quadrupole couplings", "method": {"name": "r²SCAN+U (U = 1.7 eV on Mn)", "program": "dft", "known_error": "In our tests on 74 crystals, none a known magnet or with a U, 83 quadrupole couplings lay typically 10% from the measured ones, but small ones can be far off, and in four salts with nearly degenerate d orbitals Fe's Mössbauer splittings were mostly 1.6 to 3 times too large."}, "notes": ["The gradients are for atoms at rest. Vzz is the tensor's principal value of largest size. A coupling is the size of eQVzz/h, for the isotope's tabulated quadrupole moment Q (Stone, IAEA, INDC(NDS)-0833, 2021). A site's number counts its element's sites in the structure's order.", "The gradients are those of the magnetic state, whose order, uneven filling of the orbitals or slight distortion can give a site a gradient or an asymmetry that the structure's symmetry forbids. Where it makes a site's atoms differ, the largest is given. An NQR line leaves out the hyperfine field of that order, which would split it.", "The remaining notes are on the crystal's structure and ground state.", "In our tests on oxides of divalent Mn or Ni, the gap in r²SCAN with a U was mostly too narrow, by up to 1.8 eV.", "r²SCAN+U can choose the wrong magnetic order, or give one to a crystal that really has none."], "caution": "Some of these results are doubtful; see the notes after them.", "values": {"sites": {"Sr": {"Vzz_1e21_V_per_m2": -8.85, "asymmetry": 0.6, "isotope": "87Sr", "quadrupole_coupling_size_MHz": 65.3, "highest_NQR_line_MHz": 10.5}, "Mg": {"Vzz_1e21_V_per_m2": -2.16, "asymmetry": 0.09, "isotope": "25Mg", "quadrupole_coupling_size_MHz": 10.4, "highest_NQR_line_MHz": 3.11}, "Mn": {"Vzz_1e21_V_per_m2": -4.22, "asymmetry": 0.9, "Vzz_axis": "at 28° to its shortest bond (to O)", "isotope": "55Mn", "quadrupole_coupling_size_MHz": 33.7, "highest_NQR_line_MHz": 9.06}, "P1": {"Vzz_1e21_V_per_m2": -2.64, "asymmetry": 0.38}, "P2": {"Vzz_1e21_V_per_m2": 2.12, "asymmetry": 0.42}, "O1": {"Vzz_1e21_V_per_m2": 8.83, "asymmetry": 0.28, "isotope": "17O", "quadrupole_coupling_size_MHz": 5.46, "highest_NQR_line_MHz": 1.61}, "O2": {"Vzz_1e21_V_per_m2": 8.54, "asymmetry": 0.33, "isotope": "17O", "quadrupole_coupling_size_MHz": 5.28, "highest_NQR_line_MHz": 1.55}, "O3": {"Vzz_1e21_V_per_m2": 7.75, "asymmetry": 0.3, "isotope": "17O", "quadrupole_coupling_size_MHz": 4.79, "highest_NQR_line_MHz": 1.41}, "O4": {"Vzz_1e21_V_per_m2": 8.31, "asymmetry": 0.23, "isotope": "17O", "quadrupole_coupling_size_MHz": 5.14, "highest_NQR_line_MHz": 1.53}, "O5": {"Vzz_1e21_V_per_m2": 8.36, "asymmetry": 0.5, "isotope": "17O", "quadrupole_coupling_size_MHz": 5.17, "highest_NQR_line_MHz": 1.49}, "O6": {"Vzz_1e21_V_per_m2": 8.96, "asymmetry": 0.43, "isotope": "17O", "quadrupole_coupling_size_MHz": 5.55, "highest_NQR_line_MHz": 1.61}, "O7": {"Vzz_1e21_V_per_m2": 8.68, "asymmetry": 0.56, "isotope": "17O", "quadrupole_coupling_size_MHz": 5.37, "highest_NQR_line_MHz": 1.53}, "O8": {"Vzz_1e21_V_per_m2": 8.65, "asymmetry": 0.19, "isotope": "17O", "quadrupole_coupling_size_MHz": 5.35, "highest_NQR_line_MHz": 1.59}}}, "structure": {"cell": {"a": 5.548, "b": 6.716, "c": 9.415, "alpha": 110.05, "beta": 101.53, "gamma": 98.05}, "sites": [["Sr", "2i", 0.2525, 0.2989, 0.051], ["Mg", "2i", 0.002, 0.0948, 0.3505], ["Mn", "2i", 0.3657, 0.6633, 0.4426], ["P", "2i", 0.1635, 0.4764, 0.6989], ["P", "2i", 0.3855, 0.9201, 0.2285], ["O", "2i", 0.0242, 0.2358, 0.5861], ["O", "2i", 0.0351, 0.384, 0.3177], ["O", "2i", 0.1737, 0.9558, 0.1133], ["O", "2i", 0.2548, 0.5025, 0.8683], ["O", "2i", 0.3271, 0.6874, 0.2214], ["O", "2i", 0.3498, 0.0236, 0.7938], ["O", "2i", 0.3674, 0.0736, 0.3918], ["O", "2i", 0.3877, 0.5496, 0.6393]], "relaxed_in": "r²SCAN+U (U = 1.7 eV on Mn)", "starting_structure": "a calculated one from the Materials Project"}, "ground_state": {"method": "r²SCAN+U", "program": "dft", "energy_above_hull_meV_per_atom": 15, "magnetic_order": "antiferromagnetic"}, "notes_on_the_results": {"notes": ["By Löwdin's projections, Mn's d orbitals hold 5.22 electrons, and dxy + dx²−y² − (dxz + dyz)/2 − dz² is −0.02, with z along the axis of Vzz. These counts move charge from anions to cations, so they compare only between sites with like neighbours, and to about 0.03 electron. A positive imbalance makes Vzz more positive, but uneven p orbitals, which aren't counted, often outweigh it.", "Where the asymmetry is near 1, Vzz's sign and axis say little."]}, "run_times": {"this_property": ["r²SCAN+U single point with electric field gradients (52 atoms, 72 k-points, spin-polarised): 1.9 min on 16 vCPUs (AMD EPYC).", "r²SCAN+U single point (52 atoms, 72 k-points, spin-polarised): 1.7 min on 16 vCPUs (AMD EPYC).", "Together these used 57 vCPU-minutes."]}}